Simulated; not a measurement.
{"property": "core-level binding energies and their shifts (XPS)", "surface": "bare NiSi(010), in the setting Pnma, whose b is the shortest axis", "species": "SiMe3(OH) (hydroxytrimethylsilane), adsorbed whole. Its O is bonded to 1 Si of the surface.", "structure_from": "r²SCAN+rVV10 in our DFT code relaxed it, after a search with a learned potential. It's the lowest structure found in which the adsorbate stays whole, and its reactions, which may lead lower, weren't searched for. In that functional it lies at -1.35 eV from the clean slab and the free adsorbate.", "series": ["Core levels after adsorption of trimethylsilyl compounds, Me3SiX, on bare NiSi(010), in the setting Pnma, whose b is the shortest axis, changing the group X", "Core levels after adsorption of SiMe3(OH) on bare silicides and aluminides, changing the compound"], "slab": "The slab was cut from the bulk crystal, with 5 atomic layers. The lowest 2 are held at the bulk's places. Here its cell has 40 Ni, 41 Si, 3 C, 10 H and O in all, on 1.13 nm², which makes 0.89 of the added species per nm². This five-layer slab takes a (1×2) distortion of up to 0.5 Å, which is calculated and not a measured one, and an adsorbate can change it. The clean face is metastable, as a rearranged form of a slab of 80 atoms lies about 0.1 eV lower in r²SCAN+rVV10.", "definition": "A binding energy is the energy that takes one electron out of that atom's core shell, with the other electrons relaxed and the nuclei held, as in the main line of an X-ray photoelectron spectrum (XPS). It counts from the Fermi level. For a shift from a gas, the clean face's work function is added. A shift is this line less the other, so that a positive one is a higher binding energy. Its initial-state part is the change in the depth of the shell's Kohn–Sham level without a hole, and its final-state part is the rest, which is negative where the hole is better screened. Satellites, multiplets and vibrations are left out.", "method": "Plane-wave PAW DFT in VASP 6.6.1, in r²SCAN, RPBE and PBEsol, all on that one structure, with a cutoff of 450 eV, real-space projectors, Gaussian smearing of 0.15 eV, a shifted 3×3 mesh, and the Coulomb kernel cut off across the vacuum. The PAW files are Ni, Si_GW, C, H and O. Each energy is the difference of two self-consistent total energies, with and without the hole (ΔSCF). The hole is spherical and has no spin, and the rest of the core is frozen. The runs have no spin. The electron goes to the Fermi level. Our own classical correction, for a charge and its mirror image with the calculated dipole, takes out the repulsion of the hole's periodic images. Charges are Bader's, from critic2, and count the hole's own. They're only a rough guide to a shift, since a hole makes its atom's basin swell, and the border between two atoms of one element moves easily. So a species' gain of Bader electrons overstates what the hole draws from the slab, most of all where its atom is bonded to the surface. A bond here is a distance within about 0.4 Å of the sum of two covalent radii.", "scale": "The calculation gives only differences, so each functional is made to match one measured line of each element, which no shift depends on: Si 2p3/2 at 107.1 eV in SiH4 gas (our estimate from the 107.3 eV that Ozaki et al., 2016 give for Si 2p, which we take for the doublet's centre); O 1s at 539.9 eV in H2O gas (as given by Ozaki et al., 2016); C 1s at 290.84 eV in CH4 gas (as given by Wang and Chong, 2025); Ni 2p3/2 at 852.8 eV from the Fermi level in NiAl (as given by Hsu et al., 1988).", "known_errors": "Our lab check was on faces of metals, clean and with atoms or small molecules. r²SCAN missed 19 measured shifts of the substrate's own top atoms by 0.07 eV on average, or 20% of their mean size (RPBE by 0.06 eV and PBEsol by 0.06 eV), and by 0.1 at most, and had the right sign in 15 of the 15 of 0.2 eV or more. It missed 34 binding energies by 0.20 eV on average, or 0.05% (RPBE by 0.26 eV and PBEsol by 0.27 eV), and by 0.7 at most. In a change of those from one species or surface to another it missed by 0.29 eV, or 23% of the changes' mean size. That met our own marks. It had no case like this one, with such a species on this sort of substrate, so these values' errors may be larger. The scale of Ni is set in a metallic crystal, and carries over to other materials less well. On such scales r²SCAN's binding energies of gases were off from measurements by -0.1 to +0.1 eV for Sn, -1.2 to -0.3 eV for Ti, -1.1 to -0.3 eV for Cr, +0.3 to +0.4 eV for Fe and +0.2 to +0.9 eV for Co (at most 0.3%), and no other element was tested. A distance between such a line and another element's has that error too, and shifts between like compounds should be surer. On the molecules by which we chose the PAW files, r²SCAN's shifts differed on average from those of all-electron PySCF, whose whole core relaxes, by 0.18 eV for Si (7%; 6 molecules; 0.11 eV in the final-state part alone), 0.03 eV for O (2%; 8 molecules; 0.05 eV in the final-state part alone), 0.05 eV for C (1%; 10 molecules; 0.03 eV in the final-state part alone) and 0.08 eV for Ni (8%; 3 molecules; 0.23 eV in the final-state part alone). In tests on Al, Cu or Ru, a line moved by 0.02 eV on average and 0.07 at most with the holes twice as far apart, at the same coverage (6 holes, in PBEsol); by 0.01 eV on average and 0.02 at most with a finer k-mesh (6 holes, in PBEsol); by 0.04 eV on average and 0.14 at most with a cutoff of 600 eV and exact projectors (6 holes, in r²SCAN). At the top of a tall species the holes' distance moved one by 0.11 eV. No thicker slab of a metal was tested. No shift of a surface species from a free molecule was checked against measurements, and such a one also has the error of the face's vacuum level. The lines are for this coverage, and include the field of the species in the other cells. In three PBEsol tests outside metals, a quarter of the coverage moved a line by 0.14 to 0.37 eV, or 14 to 27% of the species' change to the vacuum level. A line also depends on its structure: bonds 0.02 Å shorter moved one molecule's Hf 4f by 0.22 eV.", "substrate": {"about": "Its own lines are of a hole in a supercell of 96 atoms of the bulk crystal, at the slab's calculated lattice. The scales' crystals have lattices of their own, so even a pure metal's line can differ a little from the one that sets its scale.", "binding_energy_eV": {"Ni 2p3/2": {"r²SCAN": 853.74, "RPBE": 853.68, "PBEsol": 853.66}, "Si 2p3/2": {"r²SCAN": 99.57, "RPBE": 99.68, "PBEsol": 99.77}}, "clean_face's_work_function_eV": {"r²SCAN": 4.72, "RPBE": 4.54, "PBEsol": 4.73}, "work_function_with_the_species_in_r²SCAN_eV": 3.65}, "lines": [{"line": "Si 2p3/2", "atom": "Si1", "which_is": "Si in SiMe3(OH), bonded to O and 3 C", "atoms_like_it_with_itself": 1, "bond_lengths_ang": {"O": [1.74], "C": [1.85, 1.85, 1.85]}, "height_over_the_clean_face's_outermost_heavy_atom_ang": 3.2, "doubt": "With a hole in every cell the work function is under 2 eV, so the species probably draws too many electrons. In one such test, putting the holes twice as far apart cut those by 30%, and the line by 0.11 eV.", "binding_energy_eV": {"r²SCAN": 102.02, "RPBE": 101.98, "PBEsol": 101.9}, "shifts": [{"from": "the substrate's own line", "eV": {"r²SCAN": 2.46, "RPBE": 2.31, "PBEsol": 2.13}, "initial-state_part_in_r²SCAN_eV": 0.45, "final-state_part_in_r²SCAN_eV": 2.01}, {"from": "free SiMe3(OH)'s Si bonded to O and 3 C", "eV": {"r²SCAN": 0.27, "RPBE": 0.14, "PBEsol": 0.17}, "initial-state_part_in_r²SCAN_eV": 2.0, "final-state_part_in_r²SCAN_eV": -1.73}], "in_r²SCAN": {"bader_charge_without_and_with_the_hole_e": [2.88, 2.08], "species'_gain_of_bader_electrons_with_the_hole": 0.4, "correction_for_the_hole's_images_already_included_eV": -0.13}}, {"line": "O 1s", "atom": "O2", "which_is": "O in SiMe3(OH), bonded to H and Si, and to Si of the surface", "atoms_like_it_with_itself": 1, "bond_lengths_ang": {"H": [1.0], "Si": [1.74], "surface Si": [1.81]}, "height_over_the_clean_face's_outermost_heavy_atom_ang": 1.6, "binding_energy_eV": {"r²SCAN": 533.46, "RPBE": 533.37, "PBEsol": 533.43}, "shifts": [{"from": "free SiMe3(OH)'s O bonded to H and Si", "eV": {"r²SCAN": 0.05, "RPBE": -0.13, "PBEsol": 0.02}, "initial-state_part_in_r²SCAN_eV": 3.23, "final-state_part_in_r²SCAN_eV": -3.18}], "in_r²SCAN": {"bader_charge_without_and_with_the_hole_e": [-1.59, -1.01], "species'_gain_of_bader_electrons_with_the_hole": 0.46, "correction_for_the_hole's_images_already_included_eV": -0.02}}, {"line": "C 1s", "atom": "C3", "which_is": "C in SiMe3(OH), bonded to 3 H and Si", "atoms_like_it_with_itself": 3, "bond_lengths_ang": {"H": [1.09, 1.09, 1.1], "Si": [1.85]}, "height_over_the_clean_face's_outermost_heavy_atom_ang": 3.2, "doubt": "With a hole in every cell the work function is under 2 eV, so the species probably draws too many electrons. In one such test, putting the holes twice as far apart cut those by 30%, and the line by 0.11 eV.", "binding_energy_eV": {"r²SCAN": 284.72, "RPBE": 284.77, "PBEsol": 284.69}, "shifts": [{"from": "free SiMe3(OH)'s C bonded to 3 H and Si", "eV": {"r²SCAN": -0.42, "RPBE": -0.52, "PBEsol": -0.49}, "initial-state_part_in_r²SCAN_eV": 1.44, "final-state_part_in_r²SCAN_eV": -1.86}], "in_r²SCAN": {"bader_charge_without_and_with_the_hole_e": [-0.81, -1.44], "species'_gain_of_bader_electrons_with_the_hole": 0.31, "range_of_the_like_atoms'_initial-state_shifts_from_this_one_eV": [-0.08, 0.09], "correction_for_the_hole's_images_already_included_eV": -0.12}}, {"line": "Si 2p3/2", "atom": "Si4", "which_is": "surface Si bonded to 4 Ni and Si, and to O of the species", "atoms_like_it_with_itself": 1, "bond_lengths_ang": {"Ni": [2.24, 2.33, 2.37, 2.4], "Si": [2.45], "species O": [1.81]}, "height_over_the_clean_face's_outermost_heavy_atom_ang": 0.0, "binding_energy_eV": {"r²SCAN": 100.07, "RPBE": 100.12, "PBEsol": 100.21}, "shifts": [{"from": "the substrate's own line", "eV": {"r²SCAN": 0.51, "RPBE": 0.45, "PBEsol": 0.45}, "initial-state_part_in_r²SCAN_eV": 0.37, "final-state_part_in_r²SCAN_eV": 0.14}], "in_r²SCAN": {"bader_charge_without_and_with_the_hole_e": [0.8, 0.1], "correction_for_the_hole's_images_already_included_eV": 0.0}}], "agreement_of_the_functionals": {"shifts_whose_sign_they_agree_on": 4, "shifts_whose_sign_they_disagree_on": 0, "other_shifts_within_0.1_eV_of_zero_in_one_or_more": 1, "their_mean_span": "0.16 eV, or 22% of the shifts' mean size"}, "clean_face's_top_atoms'_binding_energies_in_r²SCAN_eV": ["Si bonded to 4 Ni and Si, 0.0 Å deep: 98.99", "Si bonded to 5 Ni, 0.0 Å deep: 99.49", "Si bonded to 6 Ni and Si, 1.7 Å deep: 99.35"], "structure": {"about": "In Å, with z along the outward normal. The atoms with lines are numbered, and the rest of the species and the slab's nearest atoms follow.", "cell_ang": [[10.179, 0.0, 0.0], [0.0, 11.095, 0.0], [0.0, 0.0, 22.0]], "atoms": ["Si1 0.00 0.00 0.00", "O2 0.30 -0.53 -1.64", "C3 -1.76 0.57 0.00", "Si4 -0.13 0.25 -3.22", "C 0.30 -1.55 0.98", "H 0.15 -1.36 2.04", "H 1.32 -1.91 0.84", "H -0.39 -2.34 0.67", "H -1.90 1.45 -0.63", "H -2.07 0.84 1.01", "H -2.43 -0.22 -0.36", "C 1.21 1.35 0.35", "H 1.11 1.71 1.37", "H 2.24 1.01 0.20", "H 1.05 2.20 -0.33", "H 0.88 -1.33 -1.79", "Ni -1.83 1.71 -3.24", "Ni -1.71 -0.79 -4.57", "Si 2.44 -2.44 -3.11", "Ni 0.74 2.45 -3.34", "Ni 0.84 -1.39 -4.68", "Si 1.77 0.82 -4.64", "Ni 0.73 -3.85 -3.21", "Si -0.84 2.72 -4.91", "Si -0.10 -0.24 -6.43", "Si -3.33 0.84 -4.67", "Si -2.67 -2.42 -3.17"]}, "run_times": ["the ground state of a slab in VASP, in PBEsol and then RPBE and then r²SCAN (95 atoms): 1,586 s on 16 vCPUs (AMD EPYC).", "a core hole of a slab in VASP, in PBEsol and then RPBE and then r²SCAN, 4 runs (95 atoms): 1,421 to 2,131 s each on 16 vCPUs (AMD EPYC)."]}